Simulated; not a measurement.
{"material": "amorphous B₅₄N₄₆ at 2.151 g/cm³", "family": "covalent amorphous films", "design": {"base": "B", "second": "N", "second_percent": 46, "third": null, "third_percent": 0, "fourth": null, "fourth_percent": 0, "packing": 61}, "nominal_atomic_percent": {"B": 54.0, "N": 46.0}, "method": "One cell of this glass, which learned potentials quenched from the melt and DFT then relaxed. One cell's values scatter about the glass's. Springs hindered gas molecules from forming while it was hot, and where there is Si they also hinder any O from bonding to C or H. The density is an input. So fast a quench leaves far more dangling bonds than a real film has, and the composition may really crystallise or unmix. VASP then calculated the cells in r²SCAN+rVV10 at one k-point, without spin. A cell counts as relaxed if no force is over 0.15 eV/Å. A learned potential proposes how the ions follow a strain or a field, and directions in which it slides are pinned. That can leave one cell's modulus a fifth too high. The moduli are Voigt's averages, an upper bound. Neighbours are counted within 0.4 Å of the sum of their covalent radii but not across four-membered rings, and their means are over the atoms other than hydrogen. The mean bond length averages each kind of bond's median, and leaves out bonds to hydrogen. The formation energy is from the elements' crystals and molecules, whose runs had their own cutoff and k-meshes, with no correction. The electrons' responses are plain r²SCAN's. The spectrum is of independent electrons on a finer mesh, with the empty bands raised by HSE06's shift. The index is at 633 nm, from ε∞ in a finite field, with that spectrum's dispersion. A defect's absorption can pull a cell's index below √ε∞.", "check_against_measurements": {"summary": "Against measurements on deposited films, at their measured densities, this method's mean error, and its root-mean-square error in a change, were: Young's modulus 15% high and 31% (9 cases, and 4 with no value); index 31% high and 76% (10 cases, and 7 with no value); dielectric constant κ 4% low and 23% (13 cases, and 1 with no value). Over amorphous materials of all sorts, they were 1% high and 2% for 50 bond lengths, and 1% high and 13% for 53 coordination numbers. The index did no better than predicting no change. No formation energy or thermal conductivity was compared.", "properties": {"Young's modulus": {"bar": "missed, with an error in a change of 31%, against a bar of 22% and 143% for predicting no change", "least_change_taken_as_resolved": "37%"}, "dielectric constant κ": {"bar": "missed, with an error in a change of 23%, against a bar of 15% and 40% for predicting no change", "least_change_taken_as_resolved": "27%"}, "mean bond length": {"bar": "missed, with an error in a change of 2.7% among films, against a bar of 2% and 22% for predicting no change", "least_change_taken_as_resolved": "4%"}, "mean coordination number": {"bar": "missed, with an error in a change of 13% (15% among films), against a bar of 10% and 69% for predicting no change", "least_change_taken_as_resolved": "17%"}}, "failed": {"refractive index": "an error in a change of 76%, against a bar of 3.5% and 18% for predicting no change"}}, "atoms_in_the_cell": {"B": 54, "N": 46}, "density_g_per_cm3": 2.151, "youngs_modulus_gpa": 203.439, "mean_coordination": 3.22, "mean_bond_length_angstrom": 1.511, "formation_energy_ev_per_atom": -0.837, "pressure_gpa": -3.649, "static_dielectric_constant": 6.32, "refractive_index": 2.217, "bulk_modulus_gpa": 132.212, "shear_modulus_gpa": 81.798, "electronic_dielectric_constant": 4.203, "hse06_gap_between_levels_at_gamma_ev": 2.033, "failures": [], "structure_from_the_learned_potential": {"cubic_cell_side_angstrom": 9.824, "positions_angstrom": {"B": [[5.796, 0.261, 2.348], [6.312, 4.485, 1.354], [5.741, 9.42, 0.016], [1.75, 8.113, 4.622], [3.051, 9.427, 9.26], [8.885, 2.034, 8.658], [5.988, 7.851, 3.674], [2.009, 5.82, 3.927], [1.238, 1.822, 4.995], [1.496, 9.768, 0.309], [8.571, 8.757, 4.947], [8.336, 2.255, 3.295], [0.027, 4.278, 6.264], [7.759, 2.051, 5.704], [6.371, 8.801, 8.391], [2.633, 6.88, 9.298], [3.826, 9.044, 3.522], [1.733, 5.551, 1.504], [3.232, 9.483, 1.161], [4.3, 4.796, 3.293], [4.051, 7.801, 7.418], [1.227, 8.271, 7.924], [7.784, 0.885, 0.974], [4.596, 3.006, 0.598], [3.101, 4.521, 9.486], [0.411, 3.921, 2.836], [1.269, 6.233, 6.234], [1.691, 0.468, 2.717], [1.151, 0.895, 7.832], [0.501, 9.274, 4.351], [3.839, 2.725, 4.723], [5.974, 1.864, 4.109], [3.974, 6.955, 4.974], [3.613, 5.56, 7.31], [4.48, 2.561, 2.305], [9.442, 3.075, 5.226], [8.267, 8.892, 6.79], [6.707, 6.001, 2.468], [8.479, 7.755, 2.654], [1.769, 3.145, 0.886], [0.488, 7.6, 0.649], [2.51, 2.214, 9.536], [6.586, 3.177, 8.883], [8.882, 9.356, 9.078], [9.465, 1.677, 6.208], [4.392, 3.315, 7.796], [8.495, 4.53, 8.423], [6.078, 7.926, 5.974], [0.02, 1.722, 1.651], [9.515, 6.112, 7.959], [9.689, 9.619, 6.118], [8.46, 6.1, 0.715], [2.468, 3.815, 6.148], [6.163, 2.4, 6.376]], "N": [[5.746, 2.848, 7.71], [6.576, 0.109, 1.119], [7.462, 5.352, 1.413], [1.172, 5.199, 2.832], [3.002, 9.718, 2.526], [9.284, 3.271, 3.77], [5.447, 8.261, 7.319], [0.153, 1.946, 7.682], [9.103, 7.246, 1.411], [7.865, 8.761, 8.188], [3.458, 5.776, 4.019], [1.725, 6.812, 0.671], [3.681, 3.137, 9.126], [9.055, 8.622, 3.647], [2.868, 8.15, 8.46], [1.11, 0.831, 3.977], [4.296, 9.52, 0.247], [9.001, 4.991, 7.16], [3.306, 5.713, 8.759], [1.367, 6.735, 4.924], [2.462, 2.582, 5.365], [8.432, 1.665, 1.986], [5.907, 3.533, 0.323], [0.921, 0.581, 1.497], [8.032, 3.206, 8.792], [8.591, 0.883, 9.537], [1.399, 4.744, 6.285], [7.397, 1.832, 4.313], [7.12, 7.25, 2.984], [5.171, 2.272, 5.247], [7.398, 8.49, 5.749], [0.457, 8.707, 9.424], [3.672, 6.715, 6.513], [8.814, 5.745, 9.204], [3.185, 8.249, 4.509], [3.73, 4.165, 6.822], [5.54, 5.076, 2.52], [5.442, 7.259, 4.9], [3.886, 3.37, 3.358], [1.019, 9.5, 7.107], [2.357, 4.464, 0.833], [5.416, 1.589, 2.794], [5.258, 8.987, 3.156], [0.651, 3.017, 1.714], [2.178, 0.904, 8.927], [0.732, 6.942, 7.445]]}}, "structure_relaxed_by_dft": {"cubic_cell_side_angstrom": 9.824, "positions_angstrom": {"B": [[5.778, 0.222, 2.341], [6.31, 4.501, 1.337], [5.736, 9.442, 0.023], [1.737, 8.148, 4.64], [3.056, 9.43, 9.284], [8.889, 2.01, 8.661], [5.986, 7.836, 3.683], [2.005, 5.822, 3.965], [1.255, 1.844, 4.975], [1.462, 9.792, 0.284], [8.537, 8.771, 4.91], [8.344, 2.217, 3.293], [0.054, 4.297, 6.227], [7.773, 1.952, 5.704], [6.35, 8.785, 8.382], [2.662, 6.891, 9.322], [3.822, 9.027, 3.543], [1.746, 5.561, 1.524], [3.264, 9.529, 1.193], [4.291, 4.809, 3.289], [4.037, 7.819, 7.429], [1.184, 8.284, 7.931], [7.781, 0.861, 0.973], [4.616, 2.986, 0.597], [3.141, 4.529, 9.515], [0.379, 3.941, 2.827], [1.276, 6.266, 6.232], [1.674, 0.476, 2.717], [1.172, 0.877, 7.805], [0.472, 9.29, 4.373], [3.841, 2.724, 4.713], [5.979, 1.837, 4.117], [3.971, 6.961, 4.994], [3.639, 5.565, 7.343], [4.523, 2.543, 2.312], [9.493, 3.08, 5.205], [8.249, 8.908, 6.838], [6.7, 6.013, 2.454], [8.476, 7.754, 2.637], [1.724, 3.182, 0.865], [0.496, 7.61, 0.647], [2.468, 2.224, 9.497], [6.582, 3.146, 8.878], [8.863, 9.334, 9.065], [9.493, 1.686, 6.196], [4.383, 3.278, 7.798], [8.523, 4.511, 8.396], [6.082, 7.941, 5.976], [0.002, 1.743, 1.612], [9.531, 6.1, 7.954], [9.63, 9.651, 6.153], [8.467, 6.101, 0.701], [2.481, 3.849, 6.148], [6.146, 2.337, 6.384]], "N": [[5.728, 2.791, 7.718], [6.575, 0.078, 1.118], [7.454, 5.367, 1.394], [1.188, 5.193, 2.845], [2.977, 9.691, 2.544], [9.264, 3.279, 3.758], [5.443, 8.28, 7.32], [0.161, 1.915, 7.687], [9.096, 7.26, 1.384], [7.828, 8.713, 8.224], [3.459, 5.777, 4.033], [1.743, 6.827, 0.695], [3.679, 3.101, 9.142], [9.034, 8.651, 3.62], [2.903, 8.147, 8.49], [1.087, 0.861, 3.967], [4.301, 9.59, 0.255], [9.007, 4.991, 7.134], [3.367, 5.721, 8.806], [1.344, 6.757, 4.918], [2.477, 2.611, 5.352], [8.428, 1.647, 1.983], [5.895, 3.559, 0.3], [0.929, 0.606, 1.484], [8.029, 3.19, 8.764], [8.589, 0.861, 9.538], [1.41, 4.777, 6.27], [7.404, 1.788, 4.315], [7.12, 7.248, 2.982], [5.175, 2.266, 5.251], [7.402, 8.52, 5.757], [0.468, 8.707, 9.402], [3.672, 6.72, 6.546], [8.835, 5.718, 9.2], [3.184, 8.257, 4.543], [3.73, 4.167, 6.863], [5.524, 5.091, 2.493], [5.453, 7.257, 4.913], [3.924, 3.37, 3.346], [1.057, 9.492, 7.083], [2.363, 4.466, 0.837], [5.422, 1.548, 2.808], [5.245, 8.959, 3.148], [0.6, 3.053, 1.673], [2.184, 0.893, 8.923], [0.731, 6.952, 7.454]]}}, "run_times": ["melt and quenches on learned NEPs in LAMMPS, and an anneal on PET-MAD-S 1.6, 6 runs (100 atoms): 4,622 to 5,473 s each on 4 vCPUs (AMD EPYC).", "r²SCAN+rVV10 relaxation in VASP, 4 runs (100 atoms): 237 to 685 s each on 16 vCPUs (AMD EPYC, Intel Xeon).", "r²SCAN response to a field in VASP, 3 runs (100 atoms): 553 to 1,779 s each on 16 vCPUs (AMD EPYC, Intel Xeon).", "r²SCAN+rVV10 force constants in VASP, 3 runs (100 atoms): 397 to 1,080 s each on 16 vCPUs (AMD EPYC, Intel Xeon).", "r²SCAN+rVV10 elastic constants in VASP, 4 runs (100 atoms): 661 to 858 s each on 16 vCPUs (AMD EPYC).", "HSE06 levels in VASP, 3 runs (100 atoms): 79 to 91 s each on 16 vCPUs (AMD EPYC).", "r²SCAN optical spectrum in VASP, 3 runs (100 atoms): 184 to 324 s each on 16 vCPUs (AMD EPYC, Intel Xeon).", "r²SCAN response to a field in VASP (again, by damped steps, as the Born charges had missed their sum rule), 2 runs (100 atoms): 1,712 to 5,246 s each on 16 vCPUs (AMD EPYC)."]}